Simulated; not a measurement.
{"formula": "Ag3InSn2", "space_group": "Cmcm", "property": "electric field gradients and quadrupole couplings", "method": {"name": "r²SCAN", "program": "dft", "known_error": "In our tests on 74 crystals, 83 quadrupole couplings of various elements lay typically 10% from the measured ones, and within 25% four times in five, though small ones can be far off."}, "notes": ["The gradients are for atoms at rest. Vzz is the tensor's principal value of largest size. A coupling is the size of eQVzz/h, for the isotope's tabulated quadrupole moment Q (Stone, IAEA, INDC(NDS)-0833, 2021). A site's number counts its element's sites in the structure's order.", "Spin–orbit coupling is left out, which can move the gradients at and beside In and Sn. In our tests it moved some heavy elements' by next to nothing, and Bi's in Bi₂Se₃ by over half.", "The remaining notes are on the crystal's structure and ground state.", "r²SCAN puts grey tin, the reference for Sn, about 0.1 eV per atom too far below white tin, the metal (against the real difference in Mehl et al., arXiv:2010.07168). So a metal's formation energy can be about 0.1 eV too high for each Sn atom, as our fit to measured intermetallics also finds, with a wide scatter. That changes its energy above the hull only where elemental Sn is a competing phase."], "caution": "Some of these results are doubtful; see the notes after them.", "structure": {"cell": {"a": 11.33, "b": 8.433, "c": 5.647}, "sites": [["Ag", "4a", 0, 0, 0], ["Ag", "8e", 0.3361, 0, 0], ["In", "4c", 0, 0.294, 0.25], ["Sn", "8g", 0.1673, 0.798, 0.25]], "relaxed_in": "r²SCAN", "starting_structure": "a calculated one from the Alexandria database"}, "values": {"sites": {"Ag1": {"Vzz_1e21_V_per_m2": 6.08, "asymmetry": 0.66}, "Ag2": {"Vzz_1e21_V_per_m2": 6.32, "asymmetry": 0.49}, "In": {"Vzz_1e21_V_per_m2": -10.2, "asymmetry": 0.45, "Vzz_axis": "along b", "isotope": "115In", "quadrupole_coupling_size_MHz": 191, "highest_NQR_line_MHz": 31.4}, "Sn": {"Vzz_1e21_V_per_m2": -10.9, "asymmetry": 0.67}}}, "ground_state": {"method": "r²SCAN", "program": "dft", "energy_above_hull_meV_per_atom": 96, "magnetic_order": "none"}, "notes_on_the_results": {"notes": ["By Löwdin's projections, In's p orbital along the axis of Vzz holds 0.87 electrons, and the two across it 0.65 each on average. These counts move charge from anions to cations, so they compare only between sites with like neighbours, and to about 0.03 electron. In our tests such counts followed large changes of a gradient, but not always those of about 10%.", "At Ag1, Ag2 and Sn, a coarser mesh of k-points may change the gradient by up to a quarter, or by 0.04 × 10²¹ V/m² where it is small."]}, "run_times": {"this_property": ["r²SCAN single point with electric field gradients, 2 runs (12 atoms): 10 s (360 k-points) and 25 s (672 k-points) on 16 vCPUs.", "r²SCAN single point (12 atoms, 336 k-points): 22 s on 16 vCPUs (Intel Xeon).", "Together these used 15 vCPU-minutes."]}}